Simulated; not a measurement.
{"fragment": "CH3CH", "formula": "C2H4", "face": "NiAl(110)", "about": "Part of a network of reactions for the thermal atomic layer deposition of NiAl on itself. The slab was cut from the crystal at rev-vdW-DF2's lattice (a = 2.881 Å), and is 6.2 Å thick, with its lowest 50% of atoms held and Al and Ni outermost. In rev-vdW-DF2 it had the lowest surface energy of 8 endings of 5 low-index faces that aren't polar, each in its smallest cell, at chemical potentials midway between those of the film's equilibria with its two neighbouring solids. In rev-vdW-DF2's tests of this slab with Cl, CO and an adatom, a finer k-mesh than the energies' moved an energy of adsorption by up to 0.02 eV (1.2%), a wider cell (where the site was the same) by 0.01 eV (1.1%), and more held layers by 0.04 eV (2.9%), where the percentages are of those energies' mean size.", "method": "Plane-wave PAW DFT. rev-vdW-DF2 made the structures and vibrations, from starts that learned potentials proposed, and r²SCAN+rVV10, optB88-vdW and RPBE are single points on those structures. optB88-vdW is close kin to rev-vdW-DF2, so their agreement shows little, and RPBE has no dispersion, so it binds large fragments too weakly. A star marks what is adsorbed. Each fragment is alone in its cell on a clean face, where a film that grows is crowded and rough. Energies are electronic, with no zero-point energy unless they say so. The slab is Al32Ni32, with its lowest 32 atoms held, in a cell of 0.94 nm² by 22.5 Å, with a dipole correction. Its k-mesh is 2×2 shifted for structures and 3×3 for energies, which are extrapolated from a Gaussian smearing of 0.2 eV. Each energy had a search for lower electronic states. rev-vdW-DF2's also tested for a magnet, and the other methods have spin only where it found one. Free molecules and solids were relaxed in rev-vdW-DF2 too, in cells and meshes of their own, and each method has one cutoff for them and the slab. Atoms count as bonded within 1.22 times the sum of their covalent radii plus 0.1 Å, and hollows of different stacking aren't told apart. Wavenumbers are with the slab held still, so by the reduced mass the stretch of a bond to one of its atoms is too low, by up to about half where that atom is much the lighter.", "search": "The learned potential PET-MAD relaxed 40 starts, which were made by docking it at random sites. It then tried 16 changes to the lowest. Another learned potential relaxed 96 more starts. DFT relaxed 5 of the proposed structures.", "known_errors": ["Against 9 binding energies of H, O and small molecules on Ru, Rh and Ir, derived from measurements, the mean absolute error was 0.33 eV (29% of the mean size) in rev-vdW-DF2, 0.49 (43%) in r²SCAN+rVV10, 0.33 (29%) in optB88-vdW and 0.29 (25%) in RPBE. In rev-vdW-DF2, all of them were too strong. RPBE's error is mostly that of NH₃ and two alkanes, which it binds too weakly or not at all. In rev-vdW-DF2, 7 differences between them of over 0.2 eV (0.61 on average) were 25% off, and 100% had the right sign. So rev-vdW-DF2 missed our pass mark (0.2 eV and 25%, with differences under 50% off and 85% right in sign). Trends between faces are barely tested. No measured case had a halogen, a precursor or a large ligand, or was on Mo or a compound.", "A random 75 early fragments were searched again, about three times as hard and from another seed. In rev-vdW-DF2 that found a state over 0.1 eV lower (3% of a mean formation energy) in 6 of them, by at most 0.8 eV. The larger ones among them had had about 50 to 65 starts on PET-MAD, where later ones have 112."], "first_starts_that_became_something_else_on_PET-MAD": {"CH2CH* + H*": 1}, "formation_energy_eV": {"reaction": "2 CH4(g) → CH3CH* + 2 H2(g)", "rev-vdW-DF2": 2.15, "r²SCAN+rVV10": 2.23, "optB88-vdW": 2.16, "RPBE": 2.89, "range": "0.74 eV, 31% of their mean size (0.08 eV without RPBE)", "signs": "agree"}, "in_rev-vdW-DF2": {"bonded": "C to 1 Al and 2 Ni; H to 1 Ni", "bonds_to_the_slab_Å": {"C1–Al(s)": [2.0], "C1–Ni(s)": [2.02, 2.2], "H2–Ni(s)": [1.75]}, "own_bonds_Å": {"C1–H2": 1.16, "C1–C3": 1.53, "C3–H4": 1.1, "C3–H5": 1.1, "C3–H6": 1.1}, "bader_charge_e": -0.88, "bader_charges_e": {"C1": -0.89, "H2": -0.04, "C3": 0.05, "H4": -0.01, "H5": 0.0, "H6": 0.01}, "work_function_eV": {"clean": 4.89, "with_it": 4.58}, "d_band_centre_of_the_bonded_atoms_when_clean_eV": -1.53, "largest_move_of_a_slab_atom_Å": 0.17, "wavenumbers_cm-1": "100 115 196 255 310 416 621 966 984 994 1344 1413 1418 1437 2308 2900 2951 2985", "poses_and_their_eV_above_it_on_the_structures_mesh": [["C to 2 Al and 1 Ni; H to 1 Al", 0.0], ["C to 1 Al and 2 Ni; H to 1 Ni", 0.0], ["C to 1 Al and 2 Ni; H to 1 Al", 0.02], ["C to 2 Al and 1 Ni", 0.16]], "structure_Å": "C1 0.00 0.00 1.33; H2 -0.99 -0.55 1.57; C3 0.40 0.50 2.71; H4 1.39 0.98 2.70; H5 -0.32 1.23 3.12; H6 0.45 -0.35 3.43; Al(s) 1.23 -0.98 0.08; Ni(s) 0.13 1.42 -0.10; Ni(s) -1.44 -0.86 -0.10"}, "run_times": ["a search for a fragment's poses with the learned potential PET-MAD (70 atoms): 150 s on 16 vCPUs (AMD EPYC).", "relaxations with a learned potential, and not DFT (70 atoms): 4 s on one shared H100.", "rev-vdW-DF2 relaxation of a slab, 6 runs (64 to 70 atoms): 23 to 127 s each on 16 vCPUs (AMD EPYC).", "rev-vdW-DF2 single point on a slab, with a search for lower electronic states, 4 runs (64 to 70 atoms): 11 to 288 s each on 16 vCPUs (AMD EPYC).", "r²SCAN+rVV10 single point on a slab, with a search for lower electronic states, 2 runs (64 to 70 atoms): 71 to 115 s each on 16 vCPUs (AMD EPYC).", "optB88-vdW single point on a slab, with a search for lower electronic states, 2 runs (64 to 70 atoms): 18 to 48 s each on 16 vCPUs (AMD EPYC).", "RPBE single point on a slab, with a search for lower electronic states, 2 runs (64 to 70 atoms): 17 to 44 s each on 16 vCPUs (AMD EPYC).", "rev-vdW-DF2 force constants of an adsorbate by finite differences in the DFT code (70 atoms): 418 s on 16 vCPUs (AMD EPYC)."]}